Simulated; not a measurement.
{"formula": "CuRu2O6", "space_group": "P321", "property": "relaxed structure and formation energy", "method": {"name": "r²SCAN", "program": "dft", "known_error": "On oxides and halides in our tests, it missed measured formation enthalpies by 0.07 eV per atom and volumes by 1% on average. Its competing phases and elements may have used any of our builds. Put on one zero, their energies agreed within 0.13 meV per atom in nine of ten, but about one magnetic run in fifty ended in another state."}, "notes": ["A learned potential took the relaxation's first steps, and DFT finished it. No distortion of lower symmetry was looked for, except any that an order of spins or orbitals brings, so the crystal may be unstable against one.", "The hull is built from a list of measured and predicted phases of these elements, in the same method. Most of those were relaxed by a learned potential and then loosely by DFT, which in a few left the potential's cell as it was.", "In our tests the cohesive energies of 22 transition metals missed by 0.4 eV per atom on average, and a compound carries its elements' errors in proportion.", "The states at the Fermi level are averaged over about 0.1 eV.", "A label such as Cu1 counts that element's sites, in the structure's order.", "The formation energy is relative to fcc Cu, hcp Ru and O₂ molecules.", "r²SCAN binds monovalent Cu in oxides too weakly against divalent Cu and the metal, by about 0.1 eV for each Cu atom in our test against measurement. So it makes Cu₂O unstable against CuO and Cu, though the real one is stable.", "Without a U, r²SCAN can turn an insulating oxide or halide with moments into a metal.", "The calculation leaves out spin–orbit coupling, which is strong on Ru, and can change or remove the moments, and with them the order and any gap.", "r²SCAN can give a metal moments that are too large, or that the real one lacks, and can choose the wrong order."], "caution": "Some of these results are doubtful; see the notes after them.", "values": {"formation_energy_eV_per_atom": -0.978, "energy_above_hull_meV_per_atom": 23, "cohesive_energy_eV_per_atom": 4.7, "band_gap_eV": 0.0, "states_at_fermi_level_per_eV_per_atom": 0.22, "unenhanced_sommerfeld_coefficient_mJ_per_K2_per_mol_of_atoms": 0.53, "density_g_per_cm3": 6.68, "volume_Å3_per_atom": 9.99, "magnetic_order": "ferrimagnetic", "kind_of_order_is_decided_in_this_method": false, "net_moment_μB_per_formula_unit": 1.06, "dimensions_of_bonding": 3, "is_polar": false, "nearest_neighbours_Å": {"Ru–O": 1.91, "Cu–O": 1.96}, "neighbours": {"Cu1 and Cu2": "6 O at 1.96 to 1.98 Å [CuO₆ octahedron, angles 84 to 95°]", "Ru1 and Ru2": "6 O at 1.91 to 1.99 Å [RuO₆ octahedron, angles 82 to 96°]", "O1, O2 and O3": "2 Ru at 1.91 to 1.99 Å and 1 Cu at 1.96 to 1.98 Å"}, "shortest_distances_of_other_pairs_Å": {"Cu–Ru": 2.9, "Ru–Ru": 3.56}, "lowest_mixture_of_other_formulas": [{"formula": "Cu3Ru4O12", "space_group": "Im-3", "share_of_atoms": 0.704, "formation_energy_eV_per_atom": -1.019, "structure_is_from": "Alexandria"}, {"formula": "Ru2O5", "space_group": "C2/c", "share_of_atoms": 0.259, "formation_energy_eV_per_atom": -1.031, "structure_is_from": "Alexandria"}, {"formula": "O2", "space_group": "C2/m", "share_of_atoms": 0.037, "formation_energy_eV_per_atom": -0.028, "structure_is_from": "the Materials Project"}], "energy_above_that_mixture_meV_per_atom": 8}, "structure": {"cell": {"a": 8.497, "c": 4.313}, "sites": [["Cu", "1a", 0, 0, 0], ["Cu", "2d", "1/3", "2/3", 0.4968], ["Ru", "3e", 0.3476, 0, 0], ["Ru", "3f", 0.6822, 0, 0.5], ["O", "6g", 0.1063, 0.5647, 0.2502], ["O", "6g", 0.1083, 0.2259, 0.2404], ["O", "6g", 0.2154, 0.4383, 0.7398]], "relaxed_in": "r²SCAN", "before_relaxation": {"source": "a calculated one from the Alexandria database", "space_group": "P321", "cell": {"a": 8.596, "c": 4.354}, "sites": [["Cu", "1a", 0, 0, 0], ["Cu", "2d", "1/3", "2/3", 0.5001], ["Ru", "3e", 0.3475, 0, 0], ["Ru", "3f", 0.6811, 0, 0.5], ["O", "6g", 0.1045, 0.5624, 0.2527], ["O", "6g", 0.1098, 0.2277, 0.242], ["O", "6g", 0.2133, 0.4379, 0.7451]]}}, "notes_on_the_results": {"notes": ["Through its 6 O, each Cu shares edges with 3 Ru, and corners with 6 Ru. Through its 6 O, Ru1 shares an edge with 1 Cu, and corners with 4 Cu and 6 Ru (Ru–O–Ru 132 to 133°). Through its 6 O, Ru2 shares edges with 2 Cu, and corners with 2 Cu and 6 Ru (Ru–O–Ru 132 to 133°).", "The crystal lies 23 meV per atom above another structure of this formula, one built by analogy with a form of MgRu₂O₆, in space group P4_2/mnm. That structure has a formation energy of −1.001 eV per atom and 10.3 Å³ per atom, and is listed with 18 atoms in its primitive cell. On its own mesh of k-points, that structure's gap is zero in r²SCAN (a full calculation may find another magnetic order, and a gap that differs by about 1 eV).", "The magnetic order is undecided, since the lowest states are too close to rank with confidence."]}, "run_times": {"relaxation_and_ground_state": ["The learned potential PET-MAD, first guess at the structure, which DFT may not use (27 atoms): 12 s on 4 vCPUs (Intel Xeon).", "r²SCAN single point, 6 runs (27 atoms, spin-polarised): from 4.0 min to 15 min (both of those: 128 k-points, light settings) on 4 vCPUs, summing to 47 min.", "r²SCAN single point, 14 runs (spin-polarised, light settings): from 47 s (27 atoms, 128 k-points) to 3.1 min (54 atoms, 4×4×4 k-mesh) on one H100 GPU, summing to 26 min.", "r²SCAN single point, 9 runs (27 atoms, 128 k-points, spin-polarised, light settings): 3.2 to 8.0 min each on 32 vCPUs, summing to 38 min.", "r²SCAN single point, 24 runs (27 atoms, 128 k-points, spin-polarised, light settings): 69 s to 10 min each on 16 vCPUs, summing to 2.1 h.", "r²SCAN relaxation (27 atoms, 180 k-points, spin-polarised, 6 steps): 62 s on 16 vCPUs (AMD EPYC).", "r²SCAN relaxation (27 atoms, 180 k-points, spin-polarised, 5 steps): 92 s on 4 vCPUs (AMD EPYC 9R45).", "r²SCAN single point, 10 runs (27 atoms): from 17 s (128 k-points, light settings) to 3.5 min (360 k-points, spin-polarised) on 4 vCPUs, summing to 12 min.", "r²SCAN single point, 2 runs (27 atoms, 128 k-points, spin-polarised, light settings): 18 to 37 s each on 16 vCPUs (Intel Xeon).", "r²SCAN single point, with its SCF unconverged, 18 runs (27 atoms, 128 k-points, spin-polarised, light settings): 9.7 to 37 min each on 4 vCPUs, summing to 5.9 h.", "r²SCAN single point with band energies (27 atoms, 360 k-points, bands at 138 k-points, spin-polarised): 73 s on 16 vCPUs (AMD EPYC).", "Together these used 83 vCPU-hours and 26 min of an H100."]}}